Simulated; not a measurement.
{"property": "adsorption energy", "adsorbate": "Ge(OEt)4", "adsorbate_name": "tetraethoxygermane", "adsorbate_formula": "C8H20GeO4", "surface": "α-cristobalite SiO₂(101) with 4.9 single silanols per nm²", "series": ["Adsorption of compounds of Ge on α-cristobalite SiO₂(101) with 4.9 single silanols per nm², changing the ligands", "Adsorption of the compounds M(OEt)4 on α-cristobalite SiO₂(101) with 4.9 single silanols per nm², changing the central atom M", "Adsorption of Ge(OEt)4 on the metals, nitrides and oxides that meet in selective deposition, changing the surface"], "definition": "The energy of the slab with one adsorbate, less those of the relaxed clean slab and the free adsorbate, so that a negative one means binding. It has no zero-point, thermal or spin–orbit term.", "method": "Plane-wave PAW DFT, with a dipole correction and Gaussian smearing of 0.01 eV, extrapolated to none. r²SCAN+rVV10 relaxed the slabs at a cutoff of 570 eV with the Γ point. rev-vdW-DF2, RPBE-D3, HSE06-D3 and ωB97M-V are self-consistent single points on those structures, at 510 eV (570 for ωB97M-V). D3 is the dftd3 library's, with zero damping for RPBE and Becke–Johnson damping for HSE06. The free adsorbate is in a box, at Γ, relaxed from a conformer that the learned potential OrbMol chose. The DFT code's cutoffs are the middle of a smooth edge, and its single points have its search for lower electronic states. The slab's runs have no spin, and that with the adsorbate was tested for a magnetic state.", "slab": "The slab was cut from the bulk crystal, with two sheets of tetrahedra. Its lowest layers are held at the bulk's places, and their cut bonds are capped with H. Its top was annealed with the learned potential PET-MAD-S 1.6, and r²SCAN+rVV10 then chose among several forms. Its cell has 64 O, 32 Si and 16 H, and one adsorbate on one side, which is 0.61 per nm².", "search": "The learned potential PET-MAD with D3 and another learned potential proposed poses from 240 starts and 48 further moves. DFT took a few steps in 10 trials, and went on to relax 5. The search was for the whole molecule, and didn't look for its reactions, whose products may lie much lower. Starts were put in contact, so a barrier may lie between the gas and a structure here.", "known_errors": "Against 14 measured energies of small molecules on hydroxylated silica, r²SCAN+rVV10 failed our check. It missed them by 0.51 eV on average (95% of their mean), mostly binding too strongly, and changes between like cases by 0.30 eV (326%). The other methods' errors in the energies were 83% in rev-vdW-DF2, 78% in RPBE-D3, 101% in HSE06-D3 and 93% in ωB97M-V. All but one of those cases set a powder against the best site of a small patch of glass, which has deep hollows and strained Si. They leave out additions across a Si–O bond, by a rule made after the first results. On quartz, the one crystal, r²SCAN+rVV10's error was 5%. None of those adsorbates had Ge. In 76 adsorptions of molecules on silicon and, less often, its oxide and nitride, mostly weak ones, the mean differences from our values corrected to CCSD(T) were 8% (0.05 eV) for r²SCAN+rVV10, 10% for rev-vdW-DF2, 12% for ωB97M-V, 15% for RPBE-D3 and 17% for HSE06-D3. In 70 random cases, two searches that were at least as thorough as this one differed by over 0.05 eV in five (by up to 1.2 eV, or about 50%), and in a sixth only one of them found a minimum with the molecule whole. So a lower structure is missed in a few per cent or more. In 25 cases, 1.3 to 2 times the area moved the energy by 0.02 eV on average (1%), and 0.19 at most. In 27 cases on nine crystalline faces, a slab half as thick again moved it by 0.01 eV on average (1%) and 0.08 at most, but on rutile TiO₂(110) the thickness moved it by up to 0.3 eV (12%).", "adsorption_energy_eV": {"r²SCAN+rVV10": -1.25, "rev-vdW-DF2": -1.14, "RPBE-D3": -1.14, "HSE06-D3": -1.32, "ωB97M-V": -1.28}, "agreement": "The 5 functionals agree on the sign. They span 0.18 eV, or 14% of r²SCAN+rVV10's value.", "log10_of_the_desorption_rate_per_s": {"about": "Only an estimate, which takes the binding energy for the barrier. Its prefactor of 1e16 per second is assumed, and could be off by two or three powers of ten. Each 0.1 eV of error in the energy is about another, and r²SCAN+rVV10 mostly binds too strongly, so the true rate is probably higher, and may lie outside the range. A reaction may come first.", "150 °C": {"r²SCAN+rVV10": 1, "range_over_the_functionals": [0, 2]}, "300 °C": {"r²SCAN+rVV10": 5, "range_over_the_functionals": [4, 6]}}, "in_r²SCAN+rVV10": {"geometry": {"about": "A bond here is a distance within 0.4 Å of the sum of two covalent radii, or 0.3 Å with H.", "binding": "No atom of it is within bonding distance of the surface. It accepts 3 hydrogen bonds.", "hydrogen_bonds_ang": [{"surface O–H···O": 1.73}, {"surface O–H···O": 1.75}, {"surface O–H···O": 2.22}], "height_of_its_lowest_O_over_the_outermost_O_ang": 0.99, "its_most_changed_bonds_free_and_adsorbed_ang": {"C–O": [[1.433, 1.454], [1.433, 1.453], [1.433, 1.451], [1.433, 1.434]], "Ge–O": [[1.756, 1.766], [1.756, 1.747], [1.756, 1.748], [1.756, 1.754]]}, "largest_move_in_the_slab_but_for_H_ang": {"O": 0.36}, "shortest_distance_to_its_periodic_images_ang": 5.1}, "parts_of_the_energy_eV": {"straining_the_slab": 0.32, "straining_the_adsorbate": 0.22, "between_its_periodic_images_without_the_slab": -0.01, "joining_the_two_in_those_shapes": -1.78}, "rVV10's_term_within_the_whole_eV": -0.51, "bader_charges_e": {"net_on_the_adsorbate's_atoms": 0.07, "at_its_closest_bonds_before_and_after": {"surface H (which had bonds to 1 O)": [0.62, 0.65], "adsorbate O (which had bonds to 1 C and 1 Ge)": [-1.19, -1.2]}}, "dipole_of_the_free_adsorbate_debye": 0.01, "shift_of_the_vacuum_level_on_adsorption_eV": -0.92, "structure": {"about": "In Å, from the slab's nearest atom, with z along the outward normal.", "cell_ang": [[12.857, 0.0, 0.0], [-2.052, 12.692, 0.0], [0.0, 0.0, 32.0]], "adsorbate": ["Ge -2.26 0.94 1.71", "C 0.57 3.35 3.01", "C 0.18 2.12 2.23", "O -1.17 2.31 1.71", "H 0.53 4.23 2.37", "H -0.09 3.49 3.87", "H 1.59 3.24 3.38", "H 0.85 1.97 1.37", "H 0.23 1.22 2.85", "C -5.80 1.93 1.50", "C -4.92 0.95 0.78", "O -3.57 1.47 0.66", "H -6.83 1.56 1.50", "H -5.79 2.89 0.99", "H -5.47 2.06 2.53", "H -4.90 -0.03 1.28", "H -5.26 0.79 -0.25", "C -1.41 -0.69 4.62", "C -2.26 0.55 4.45", "O -3.02 0.53 3.23", "H -0.65 -0.76 3.83", "H -2.02 -1.59 4.58", "H -0.89 -0.67 5.58", "H -3.00 0.61 5.25", "H -1.65 1.45 4.50", "C -0.60 -2.69 1.30", "C -1.78 -1.76 1.09", "O -1.29 -0.39 1.09", "H 0.15 -2.53 0.53", "H -0.93 -3.73 1.24", "H -0.15 -2.52 2.28", "H -2.27 -1.95 0.13", "H -2.52 -1.88 1.88"], "nearest_atoms_of_the_slab": ["H 0.00 0.00 0.00", "H -3.30 3.03 -0.08", "H -0.42 3.51 0.01", "O -3.61 -0.86 -1.73", "O 0.39 3.96 -0.25", "O -3.12 3.64 -0.83", "O 0.65 0.27 -0.68", "O -1.49 -5.81 -0.41", "O -8.74 0.73 -0.28", "O 0.12 -4.08 -1.73", "O -6.19 -1.03 -2.15", "O -7.26 2.32 -1.71", "O -4.80 2.45 -2.59", "O -5.09 -2.58 -0.35", "Si -4.87 -1.88 -1.81", "O -1.10 -0.72 -2.50", "O 1.26 -1.73 -2.30", "O -2.44 1.48 -2.28", "H -5.01 -3.54 -0.33", "O -2.47 -4.19 -2.17", "Si -3.27 2.87 -2.25", "H 3.25 0.35 -0.11", "Si -1.15 -5.07 -1.82", "H -1.17 -6.72 -0.32", "Si -2.56 -0.07 -2.69", "Si 1.15 -3.29 -2.71", "Si 0.44 -0.34 -2.17", "Si -6.27 3.10 -2.71"]}}, "orbital_levels_from_the_vacuum_eV": {"about": "A thin slab's edges differ from a thick crystal's, and may be those of either face. An empty level within 1.2 eV of the vacuum is left out.", "r²SCAN+rVV10": {"clean_slab_over_the_whole_zone": {"highest_filled": -8.31, "lowest_empty": -1.59}, "free_adsorbate": {"highest_filled": -6.65}, "with_the_adsorbate_on_the_mesh": {"highest_filled": -6.95, "shares_of_those_on_the_adsorbate": [0.96]}}, "HSE06": {"clean_slab_over_the_whole_zone": {"highest_filled": -9.17, "lowest_empty": -1.4}, "free_adsorbate": {"highest_filled": -7.52}, "with_the_adsorbate_on_the_mesh": {"highest_filled": -7.8, "shares_of_those_on_the_adsorbate": [0.96]}}}, "runs_below": "They are those on the slab with its adsorbate, and any that ran out of memory. The references' had like inputs, and are left out with their warnings. The first steps were stopped after six on purpose, which the DFT code can call a failure.", "run_times": ["run in the DFT code that needed more memory, 3 runs: 42 to 168 s each on 8 vCPUs (AMD EPYC, Intel Xeon).", "relaxations with a learned potential, and not DFT (145 atoms): 63 s on one shared H100.", "search for poses with the learned potential PET-MAD-S 1.6.0 and D3 (145 atoms): 2,439 s on 16 vCPUs (AMD EPYC).", "r²SCAN+rVV10 first steps from several poses in the DFT code, 3 runs (145 atoms): 288 to 594 s each on 8 vCPUs (AMD EPYC).", "r²SCAN+rVV10 relaxation, 5 runs (145 atoms): 236 to 546 s each on 8 vCPUs (AMD EPYC).", "r²SCAN+rVV10 single point, 2 runs (145 atoms): 64 to 269 s each on 16 vCPUs (AMD EPYC, Intel Xeon).", "rev-vdW-DF2 and RPBE single points (145 atoms): 89 s on 8 vCPUs (AMD EPYC).", "HSE06 single point (145 atoms): 18 s on one H200.", "ωB97M-V single point (145 atoms): 21 s on one H200."]}